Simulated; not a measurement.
{"formula": "La4Mg7Ge6", "space_group": "C2/m", "property": "vacancy", "of": {"defect": "Mg vacancy", "site": ["Mg", "2a", 0, 0, 0], "charge": 0}, "method": {"name": "r²SCAN supercell, relaxed in a fixed cell", "program": "dft", "known_error": "In 25 pure metals the vacancy's energy was 0.3 eV from the measured one on average and up to 1.1 eV off; no alloy or metallic compound was checked, and of magnetic compounds only two oxides, whose O vacancies were 0.3 and 0.9 eV too high."}, "notes": ["It is in a ferromagnetic supercell of 51 atoms that repeats every 10.8 Å.", "In the compound the chemical potential of Mg is at most its element's, and wherever it is lower, the vacancy costs less by as much.", "An element's sites are numbered in the order in which the structure lists them."], "caution": "The crystal's structure or ground state is in some doubt; see the notes after the results.", "values": {"formation_energy_with_its_atom_put_in_its_element_eV": 0.44, "the_same_with_no_atom_moved_eV": 0.75, "element_as": "hcp Mg (space group P6_3/mmc)", "change_of_net_moment_muB": -2.0}, "structure": {"cell": {"a": 16.903, "b": 4.467, "c": 12.682, "beta": 122.14}, "sites": [["La", "4i", 0.1304, 0, 0.3408], ["La", "4i", 0.2334, 0, 0.1101], ["Mg", "2a", 0, 0, 0], ["Mg", "4i", 0.1877, 0, 0.6559], ["Mg", "4i", 0.4412, 0, 0.1063], ["Mg", "4i", 0.4615, 0, 0.3627], ["Ge", "4i", 0.1043, 0, 0.8074], ["Ge", "4i", 0.352, 0, 0.4713], ["Ge", "4i", 0.3798, 0, 0.8504]], "relaxed_in": "r²SCAN", "starting_structure": "a measured one from the Crystallography Open Database"}, "ground_state": {"method": "r²SCAN", "program": "dft", "energy_above_hull_meV_per_atom": 0, "magnetic_order": "ferromagnetic", "kind_of_order_is_decided_in_this_method": false}, "notes_on_the_results": {"notes": ["Of the sites that DFT relaxed, the cheapest is Mg1.", "Relaxing moves the nearest atoms: 4 Ge by 0.09 Å outwards; 4 Mg by 0.21 Å inwards; 2 La by 0.05 Å inwards.", "A learned potential (PET-OMat) gave DFT its first guesses, and found no other low minimum by pushing the atoms around this vacancy. Also relaxed: Mg3, 0.45 eV higher (its largest move is Mg's 0.63 Å and its shortest new contact is Ge–Mg at 3.16 Å); Mg4, 0.65 eV higher (its largest move is Mg's 0.35 Å); Mg2, 0.84 eV higher (its largest move is La's 0.22 Å). That comparison is only on the relaxation's coarser k-points.", "The remaining notes are on the crystal's structure and ground state.", "The magnetic order is undecided, since a rougher run with opposed spins, which are slight within the atomic spheres, ended near or below parallel spins and wasn't followed up. DFT often gives a metal weak moments that the real one lacks, so this one's may not be real."]}, "run_times": {"this_property": ["The learned potential PET-OMat, relaxations of a supercell with a vacancy (50 atoms, 4 defect positions): 83 s on 16 vCPUs (AMD EPYC).", "r²SCAN relaxation in a fixed cell, 13 runs (18 k-points, spin-polarised): from 78 s (51 atoms, 4 steps) to 10 min (50 atoms, 8 steps) on 16 vCPUs, summing to 64 min.", "r²SCAN single point, 7 runs: from 26 s (50 atoms, 18 k-points) to 7.2 min (50 atoms, 120 k-points, spin-polarised) on 16 vCPUs (Intel Xeon), summing to 19 min.", "Together these used 22 vCPU-hours.", "Its runs, timed or not, include those on the perfect crystal, but not any shared ones behind its element's energy."]}}